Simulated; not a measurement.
{"material": "amorphous Hf₆₄Sc₃₆ oxide", "nominal_atomic_percent": {"Hf": 22.7, "O": 64.54, "Sc": 12.77}, "how_its_cells_were_made": "The learned potential PET-MAD-S 1.6 cooled 6 melts of about 100 atoms (starting temperature 3900 to 4500 K) at 93 to 780 K/ps, with its pressure corrected to DFT's, to 45% of their starting temperature, and then to 300 K in a few ps. VASP, in r²SCAN+rVV10 without spin, then relaxed each glass's atoms and volume at 0 K. Springs kept the hot anions from pairing. So fast a quench leaves more disorder than a real glass has, and the composition may really crystallise or unmix.", "cell": "Number 3 of 6. One cell's values scatter about the glass's.", "atoms_in_the_cell": {"Hf": 23, "O": 67, "Sc": 14}, "structure": {"method": "A learned potential's quench, last relaxed in r²SCAN+rVV10 by our DFT code.", "cubic_cell_side_angstrom": 10.743, "positions_angstrom": {"Hf": [[9.37, 4.93, 1.14], [7.22, 4.99, 9.53], [4.0, 9.16, 7.17], [10.04, 10.06, 10.43], [9.51, 10.69, 2.73], [5.42, 4.47, 1.32], [1.26, 0.07, 4.86], [4.26, 10.61, 10.09], [2.94, 7.71, 4.51], [9.09, 8.52, 5.64], [1.21, 4.18, 10.16], [8.74, 0.84, 5.92], [4.74, 4.59, 4.72], [9.86, 6.66, 8.36], [7.94, 3.83, 6.47], [6.46, 6.95, 6.92], [0.17, 5.66, 5.04], [2.12, 1.37, 8.32], [7.07, 9.96, 8.46], [2.19, 5.29, 2.36], [4.23, 1.74, 2.89], [4.63, 3.8, 8.2], [2.18, 5.77, 7.54]], "O": [[6.15, 3.03, 7.03], [10.34, 1.24, 4.18], [0.86, 2.81, 8.81], [10.72, 8.39, 9.2], [3.15, 1.47, 10.06], [3.85, 6.05, 3.58], [8.57, 6.43, 10.15], [5.47, 3.79, 10.11], [0.4, 5.94, 1.25], [8.23, 9.24, 9.96], [0.21, 5.18, 7.05], [1.52, 3.56, 1.29], [2.9, 4.5, 9.01], [3.85, 4.82, 6.55], [4.16, 0.26, 1.45], [10.29, 10.14, 6.13], [7.5, 4.14, 0.74], [4.58, 2.61, 4.72], [7.87, 3.21, 8.94], [6.92, 10.54, 6.25], [2.11, 9.12, 5.81], [4.65, 7.7, 5.74], [7.6, 2.3, 4.97], [5.65, 8.36, 8.07], [6.26, 0.57, 10.28], [3.78, 2.15, 7.46], [8.55, 6.54, 2.09], [8.42, 10.02, 4.34], [3.17, 9.03, 0.14], [6.2, 8.69, 2.6], [1.32, 6.85, 3.41], [2.02, 6.3, 5.64], [6.41, 4.6, 3.18], [4.39, 10.33, 5.57], [0.32, 0.23, 8.9], [0.45, 9.48, 3.39], [3.82, 3.82, 2.49], [0.88, 6.02, 9.3], [5.12, 10.73, 8.14], [9.45, 3.41, 2.44], [9.95, 4.06, 10.19], [10.58, 7.61, 6.71], [8.15, 8.18, 7.48], [1.05, 4.23, 3.86], [9.06, 1.14, 10.42], [1.57, 1.08, 6.43], [2.26, 1.07, 3.3], [9.05, 9.12, 1.57], [6.42, 5.3, 5.58], [2.63, 7.62, 8.14], [0.25, 0.57, 1.43], [5.73, 5.63, 8.33], [8.96, 4.83, 4.96], [7.23, 7.73, 5.11], [8.18, 5.58, 7.65], [3.26, 8.78, 2.86], [5.95, 6.35, 0.76], [5.75, 9.0, 0.18], [5.86, 2.43, 1.73], [9.67, 7.17, 4.28], [8.51, 0.51, 7.93], [9.45, 2.57, 6.77], [5.73, 0.5, 3.53], [7.95, 1.02, 2.02], [2.7, 10.11, 8.43], [0.75, 8.77, 0.83], [3.05, 6.32, 0.81]], "Sc": [[0.55, 2.54, 2.78], [0.86, 9.32, 7.61], [5.25, 1.31, 6.28], [1.82, 7.61, 10.3], [10.5, 7.7, 2.34], [7.74, 6.11, 3.96], [2.08, 10.07, 1.78], [7.51, 7.88, 0.68], [7.54, 2.75, 3.05], [9.68, 2.1, 8.79], [6.22, 10.53, 1.65], [7.35, 2.11, 10.73], [4.53, 7.88, 1.35], [6.07, 9.52, 4.54]]}}, "density": {"method": "The volume that VASP's r²SCAN+rVV10 gave after the learned potential's quench.", "known_error": "It was 4% from the measured density (root mean square) in 45 oxide glasses and dense films.", "g_per_cm3": 7.78}, "thermal_conductivity": {"method": "Calculated by the harmonic theory of Allen and Feldman, in r²SCAN+rVV10 without spin, by our plane-wave PAW DFT code. That relaxed the cell's atoms again at its volume, to 0.003 eV/Å, and found its force constants by perturbation theory, at 500 eV and Γ. They were interpolated to 4×4×4 wavevectors, with the long-ranged forces of the Born charges. A mode's diffusivity sums its couplings to the others by the heat flux, and we gave that sum's delta function a Gaussian's standard deviation of 1.1 meV, which is four spacings of the lower half of the modes. The modes have Bose–Einstein statistics, and the structure is frozen at every temperature. Anharmonicity, the long free paths of sound waves, any electrons' heat and a film's interfaces are left out.", "known_error": "It usually reads low, and it failed its check on films. For about 55 bulk oxide glasses at room temperature, it gave a median 0.8 of the measured value, and 0.65 to 1.1 for eight in ten. About a quarter of those were measured as diffusivities, which we multiplied by our own heat capacities. For 19 oxide and nitride films the median was 0.8 too, but that range was 0.5 to 1.6, and it predicted the changes between one laboratory's films no better than assuming none. In–Zn and In–Ga–Zn oxides read 0.45 to 0.75, and no oxide of Hf or Zr could be checked. Other temperatures are nearly unchecked, and the cold values can be much lower still, as Si₃N₄'s was at 100 K.", "at_300_k_w_per_m_k": 0.92, "along_x_y_and_z_at_300_k_w_per_m_k": [0.909, 0.928, 0.923], "by_temperature_w_per_m_k": {"100 K": 0.427, "150 K": 0.613, "200 K": 0.752, "250 K": 0.851, "300 K": 0.92, "400 K": 1.01, "500 K": 1.05, "600 K": 1.08}}, "dielectric_response": {"method": "Perturbation theory in r²SCAN+rVV10 by our DFT code, on a shifted 2×2×2 mesh, with the ions' part from the harmonic modes at Γ. One soft mode can dominate that part in a cell.", "known_error": "These weren't themselves checked against measurements. In 356 oxide cells both constants were a median 2% above those of a method in VASP, whose static constant erred by about 25% against measured oxides. That one was 1.6 to 1.8 times too high for five of nine films with much La or Zr, and only 0.4 to 0.6 of the four highest measured constants, those of Nb₂O₅, SrTa₂O₆, LaLuO₃ and a bismuth borate.", "electronic_dielectric_constant": 4.44, "static_dielectric_constant": 22.6, "mean_born_charges_e": {"Hf": 4.94, "O": -2.49, "Sc": 3.81}}, "notes_on_the_results": {"remarks": ["2 of the 6 melts showed Bragg peaks at first, and ended amorphous only when cooled again, faster."]}, "run_times": ["r²SCAN+rVV10 relaxation, perturbation theory with a field and Allen–Feldman sums in our DFT code (104 atoms): 751 s on 16 vCPUs (AMD EPYC)."]}